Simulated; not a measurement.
{"formula": "Sr2(SO3)(SO4)", "space_group": "Cm", "property": "lattice thermal conductivity", "of": {"temperature_K": 600}, "method": {"name": "the phonons' Boltzmann equation with three-phonon, four-phonon and isotope scattering, and wave-like tunnelling between branches, on forces from r²SCAN", "program": "The DFT code, phono3py 4.13 and FourPhonon 1.3, with our own scripts for the force constants", "known_error": "In our tests near 300 K, some in PBEsol, crystals that were too anharmonic for this method or had imaginary modes came out at 0.3 to 4 times the measured value."}, "notes": ["The crystal is taken as perfectly ordered, and any mixing of its elements on one kind of site, as in a solid solution, would usually lower the conductivity, and greatly if their masses differ widely.", "Wavevectors q are in the reciprocal axes of the conventional cell.", "The remaining notes are on the crystal's structure and ground state.", "The gap in r²SCAN is typically 20 to 30% too narrow, by our tests."], "caution": "Some of these results are doubtful; see the notes after them.", "values": {"conductivity_W_per_m_K": null}, "structure": {"cell": {"a": 8.354, "b": 8.654, "c": 4.893, "beta": 111.24}, "sites": [["Sr", "4b", 0, 0.2286, 0], ["S", "2a", 0.2499, 0, 0.6167], ["S", "2a", 0.7433, 0, 0.3843], ["O", "2a", 0.1758, 0, 0.2929], ["O", "2a", 0.4406, 0, 0.7246], ["O", "2a", 0.8534, 0, 0.7093], ["O", "4b", 0.1959, 0.1425, 0.728], ["O", "4b", 0.3, 0.3567, 0.2588]], "relaxed_in": "r²SCAN", "starting_structure": "a calculated one from the Alexandria database"}, "ground_state": {"method": "r²SCAN", "program": "dft", "energy_above_hull_meV_per_atom": 89, "magnetic_order": "none"}, "notes_on_the_results": {"notes": ["The conductivity isn't settled, since the calculation gives its phonons a mean width of 9.1% of their frequencies, which is too wide for the method, whose limit is 8%. That width may be the method's error, since the crystal has stiff bonds, with phonons up to 1179 cm⁻¹, and where such bonds swing, as in a molecular ion, this method can overstate four-phonon scattering. Without four-phonon scattering, whose calculated rates are unsure once they are so high, the mean width would be 4.2%. The fitted force constants give no imaginary phonon.", "The solution itself came to 1.12 W/(m K), as a mean over directions. That and the figures below may be far off, and count as no values. In our tests, crystals that were too anharmonic mostly came out at 0.4 to 0.9 times their measured conductivities, but CuI at 4 times. The force constants were fitted to the forces in 142 randomly displaced supercells, with Born charges found by perturbation theory with r²SCAN.", "By direction, the solution came to 0.93 W/(m K) along a, 1.11 along b and 1.17 along c, and its principal values are 0.88, 1.11 and 1.36. The lowest lies 18° from a.", "The heat capacity is 2.43 MJ/(m³ K). In displacements as large as classical thermal motion's, the cubic forces are 20% of the harmonic ones. The strongest bonds set that figure, which says little of a loosely held atom. Over all the modes, most of which carry little heat, the phonons' widths are on average 9.1% of their frequencies, and would be 4.2% without four-phonon scattering. Four-phonon collisions make 33% of the scattering of those that carry the heat.", "Half of the heat is carried by phonons below 43 cm⁻¹, and nine tenths below 125, in a spectrum that reaches 1179 and whose widest gap runs from 650 to 933. Half is carried by free paths of over 6.9 nm, in modes that hold 0.73% of the heat capacity. Half is carried by phonons that are faster than 2.6 km/s, and half by those that live longer than 2.2 ps. These medians follow whichever modes still carry the heat, so more scattering can raise them.", "By frequency, in steps of 20 cm⁻¹ from zero, the shares of the heat are 14, 34, 22, 11, 6, 3, 2, 1, 1 and 1%, with 4% above 200. By branch, counted from the lowest at each wavevector, the first 6 carry 34, 29, 20, 4, 1 and 2%, and the other 27 together 10%.", "These are the 8 modes with the largest shares of the heat on this mesh of 770 wavevectors, each with its number of equivalent wavevectors, its frequency, speed and lifetime, and their joint share: branch 1 at q = (1/7, 0, −1/11), ×2, 6 cm⁻¹, 4.5 km/s, 14 ps, 4.4%; branch 3 at q = (1/7, 0, 0), ×2, 27 cm⁻¹, 4.5 km/s, 7.8 ps, 2.2%; branch 2 at q = (1/7, 1/5, 0), ×4, 24 cm⁻¹, 2.6 km/s, 9.8 ps, 2.1%; branch 1 at q = (1/7, 0, 0), ×2, 15 cm⁻¹, 3.6 km/s, 10 ps, 1.9%; branch 3 at q = (1/7, 1/5, −1/11), ×4, 40 cm⁻¹, 4.5 km/s, 3.1 ps, 1.9%; branch 2 at q = (0, 0, 1/11), ×2, 22 cm⁻¹, 3.5 km/s, 9.2 ps, 1.7%; branch 3 at q = (0, 1/5, 0), ×2, 37 cm⁻¹, 4.6 km/s, 4.0 ps, 1.7%; branch 2 at q = (1/7, 0, −1/11), ×2, 18 cm⁻¹, 2.5 km/s, 16 ps, 1.6%. The modes nearest Γ also stand for the longer waves that the mesh misses, so their shares, and those of the lowest frequencies, depend on the mesh. The four-phonon rates are sampled at random, so the lifetime and share of a mode that is scattered mostly that way can be far off.", "It would be 43% higher without four-phonon scattering, the same with one isotope of each element, and the same by relaxation times, which treat every collision as resisting the flow. Tunnelling between modes gives 36% of it, or 0.41 W/(m K), which is left out of the shares of the heat above. Our own correction for the longest sound waves, which phono3py's mesh samples poorly, gives 9% of the conductivity. In grains of 100 nm, whose walls scatter every phonon, it is 1.03 W/(m K), or 92% as much. That includes 0.41 W/(m K) of tunnelling, which was calculated again with the walls' scattering added to the modes' widths. Of the heat in those grains, tunnelling aside, half is carried below 47 cm⁻¹ and nine tenths below 136, and the lowest three branches carry 80%. With tunnelling, the conductivity within such a grain is 0.86 W/(m K) along a, 1.05 along b and 1.07 along c. Tunnelling isn't calculated again for the mean values without four-phonon scattering and with one isotope of each element, but is held at 0.41 W/(m K).", "By the fitted force constants, the lowest optical mode at Γ is 71 cm⁻¹, with 86% of its kinetic energy on Sr and 13% on O; and the lowest mode of the waves that double the cell, at q = (1, 0, 1/2), is 43 cm⁻¹, with 73% of its kinetic energy on Sr and 23% on O. A mode can be low because its atoms are heavy, so these shares needn't show which atom is held most loosely.", "At 600 K its phonons are strongly damped. Heat then also shifts their frequencies, which is left out, and can change the value by a third or more. The widths and the four-phonon share may be too high, and the conductivity too low, since the crystal has stiff bonds, with phonons up to 1179 cm⁻¹, and where such bonds swing, as in a molecular ion, this method can overstate four-phonon scattering.", "A separate calculation of its harmonic spectrum, by frozen waves, found no imaginary mode at its own wavevectors."]}, "run_times": {"this_property": ["Drawing of randomly displaced supercells: 2 s on 4 vCPUs (AMD EPYC).", "r²SCAN single point, 110 runs: from 7 s (33 atoms, 4 k-points) to 30 s (33 atoms, 12 k-points) on 4 vCPUs (Intel Xeon), summing to 30 min.", "r²SCAN single point, 36 runs (55 atoms): from 4 s to 17 s (both of those: 6 k-points) on 16 vCPUs, summing to 4.9 min.", "r²SCAN DFPT permittivity and Born charges with their ground state (11 atoms, 60 k-points, further k-points of its own for the field's response): 17 s on 16 vCPUs (Intel Xeon).", "phono3py and FourPhonon, phonon Boltzmann transport with three-phonon scattering and randomly sampled four-phonon processes, after a fit of force constants to given forces (11 atoms, 770 three-phonon q-points): 6.7 min on 16 vCPUs (Intel Xeon).", "Together these used 5.2 vCPU-hours."]}}